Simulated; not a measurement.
{"formula": "Ti4Ta2Au3C3", "space_group": "C2/c", "property": "Bader charges", "method": {"name": "r²SCAN, with Bader's analysis of the density", "program": "our DFT code", "known_error": "In our tests on over 100 crystals, our DFT code's and VASP's mean charges of an element differed by 0.01 e in the median, and by about 0.3 e at most, in perchlorates, where our DFT code's match a calculation with all the electrons."}, "notes": ["A Bader charge is not an oxidation state: in a salt it's usually smaller, and in an alloy it also counts how the atoms share the space.", "Our own script averages the atoms' charges, and gives any maximum of the density on a bond between two like atoms of a non-metal or metalloid to those atoms.", "Electrons between the atoms, as in an electride, count as an atom's unless the density has a maximum there.", "The values leave out spin–orbit coupling."], "structure": {"cell": {"a": 9.268, "b": 5.353, "c": 14.022, "beta": 102.72}, "sites": [["Ti", "8f", 0.1117, 0.0811, 0.0853], ["Ti", "8f", 0.2205, 0.0845, 0.4147], ["Ta", "8f", 0.0554, 0.4156, 0.9132], ["Au", "4e", 0, 0.9232, 0.25], ["Au", "8f", 0.1693, 0.4141, 0.2491], ["C", "4c", 0.25, 0.25, 0], ["C", "8f", 0.0835, 0.2497, 0.5]], "relaxed_in": "r²SCAN", "starting_structure": "a calculated one from the Open Quantum Materials Database"}, "values": {"mean_charges_e": {"Ti": 1.59, "Ta": 1.58, "Au": -1.13, "C": -2.05}, "mean_basin_volumes_Å3": {"Ti": 9.2, "Ta": 13.3, "Au": 23.1, "C": 12.3}}, "ground_state": {"method": "r²SCAN", "program": "our DFT code", "energy_above_hull_meV_per_atom": 51, "magnetic_order": "none"}, "run_times": {"this_property": ["Our DFT code, r²SCAN single point with Bader charges (24 atoms, 300 k-points): 65 s on 16 vCPUs (Intel Xeon)."]}}